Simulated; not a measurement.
{"formula": "Hf3ZrN2", "space_group": "C2/m", "property": "relaxed structure and formation energy", "method": {"name": "r²SCAN", "program": "dft", "known_error": "On compounds other than oxides and halides in our tests, it missed measured formation enthalpies by 0.06 eV per atom and volumes by 1.6% on average. Its competing phases and elements may have used any of our builds. Put on one zero, their energies agreed within 0.13 meV per atom in nine of ten, but about one magnetic run in fifty ended in another state."}, "notes": ["A learned potential took the relaxation's first steps, and DFT finished it. No distortion of lower symmetry was looked for, except any that an order of spins or orbitals brings, so the crystal may be unstable against one.", "The values with spin–orbit coupling rest on a further run, with no atom moved. All the others leave it out.", "The hull is built from a list of measured and predicted phases of these elements, in the same method. Most of those were relaxed by a learned potential and then loosely by DFT, which in a few left the potential's cell as it was.", "In our tests the cohesive energies of 22 transition metals missed by 0.4 eV per atom on average, and a compound carries its elements' errors in proportion.", "The states at the Fermi level are averaged over about 0.1 eV.", "A label such as Hf1 counts that element's sites, in the structure's order.", "The formation energy is relative to hcp Hf, ω-Zr (lower in r²SCAN than its usual form) and N₂ molecules.", "Our list of phases has no other structure of this formula, so none was compared."], "values": {"formation_energy_eV_per_atom": -1.357, "energy_above_hull_meV_per_atom": 9, "cohesive_energy_eV_per_atom": 7.08, "band_gap_eV": 0.0, "states_at_fermi_level_per_eV_per_atom": 0.73, "unenhanced_sommerfeld_coefficient_mJ_per_K2_per_mol_of_atoms": 1.73, "density_g_per_cm3": 11.52, "volume_Å3_per_atom": 15.73, "magnetic_order": "none", "formation_energy_with_spin_orbit_eV_per_atom": -1.358, "band_gap_with_spin_orbit_eV": 0.0, "states_at_fermi_level_with_spin_orbit_per_eV_per_atom": 0.74, "dimensions_of_bonding": 3, "is_polar": false, "nearest_neighbours_Å": {"Hf–N": 2.23, "Zr–N": 2.29}, "neighbours": {"Hf1": "3 N (2 at 2.23 and 1 at 2.26 Å), 9 Hf (2 at 3.16, 3 at 3.23 and 4 at 3.24 Å) and 3 Zr (1 at 3.18 and 2 at 3.26 Å)", "Hf2": "3 N (1 at 2.23 and 2 at 2.26 Å), 8 Hf at 3.14 to 3.26 Å and 4 Zr (2 at 3.22 and 2 at 3.24 Å)", "Hf3": "3 N at 2.26 Å, 9 Hf (1 at 3.15, 2 at 3.23 and 6 at 3.24 Å) and 3 Zr (2 at 3.17 and 1 at 3.24 Å)", "Zr": "3 N (1 at 2.29 and 2 at 2.31 Å), 10 Hf at 3.17 to 3.26 Å and 2 Zr at 3.24 Å", "N1": "5 Hf (1 at 2.23 and 4 at 2.26 Å) and 1 Zr at 2.29 Å [NHf₅Zr octahedron]", "N2": "4 Hf (2 at 2.23 and 2 at 2.26 Å) and 2 Zr at 2.31 Å [NHf₄Zr₂ octahedron]"}, "lowest_mixture_of_other_formulas": [{"formula": "Hf3N2", "space_group": "R-3m", "share_of_atoms": 0.417, "formation_energy_eV_per_atom": -1.608, "structure_is_from": "the Materials Project"}, {"formula": "Hf3N", "space_group": "P6_322", "share_of_atoms": 0.333, "formation_energy_eV_per_atom": -1.051, "structure_is_from": "Alexandria"}, {"formula": "Zr2N", "space_group": "P4_2/mnm", "share_of_atoms": 0.25, "formation_energy_eV_per_atom": -1.38, "structure_is_from": "the Materials Project"}], "energy_above_that_mixture_meV_per_atom": 9}, "structure": {"cell": {"a": 11.806, "b": 3.243, "c": 11.224, "beta": 118.53}, "sites": [["Hf", "4i", 0.1273, 0, 0.4808], ["Hf", "4i", 0.1282, 0, 0.9802], ["Hf", "4i", 0.3719, 0, 0.2697], ["Zr", "4i", 0.3751, 0, 0.772], ["N", "4i", 0.2492, 0, 0.8762], ["N", "4i", 0.2527, 0, 0.3787]], "relaxed_in": "r²SCAN", "before_relaxation": {"source": "a calculated one from the Alexandria database", "space_group": "C2/m", "cell": {"a": 11.855, "b": 3.253, "c": 11.258, "beta": 118.58}, "sites": [["Hf", "4i", 0.1279, 0, 0.4809], ["Hf", "4i", 0.1287, 0, 0.9804], ["Hf", "4i", 0.371, 0, 0.2696], ["Zr", "4i", 0.3754, 0, 0.7723], ["N", "4i", 0.2487, 0, 0.8765], ["N", "4i", 0.253, 0, 0.3794]]}}, "notes_on_the_results": {"notes": ["Through its 3 N, Hf1 shares edges with 2 Hf and 1 Zr, and corners with 5 Hf (Hf–N–Hf 92 to 178°) and 4 Zr. Through its 3 N, Hf2 shares edges with 3 Hf, and corners with 6 Hf (Hf–N–Hf 92 to 179°) and 3 Zr. Through its 3 N, Hf3 shares edges with 1 Hf and 2 Zr, and corners with 9 Hf (Hf–N–Hf 92 to 179°). Through its 3 N, Zr shares edges with 3 Hf, and corners with 7 Hf and 2 Zr (Zr–N–Zr 89°).", "The relaxed crystal is itself among the listed phases, one from Alexandria.", "No lower state came from starting with parallel spins."]}, "run_times": {"relaxation_and_ground_state": ["The learned potential PET-MAD, first guess at the structure, which DFT may not use (12 atoms): 11 s on 4 vCPUs (Intel Xeon).", "r²SCAN single point, 4 runs (12 atoms): from 12 s (225 k-points, light settings) to 37 s (225 k-points, spin-polarised, light settings) on 4 vCPUs, summing to 94 s.", "r²SCAN single point (12 atoms, 225 k-points, spin-polarised, light settings): 12 s on 16 vCPUs (AMD EPYC).", "r²SCAN relaxation (12 atoms, 225 k-points, 5 steps): 4 s on one H100 GPU.", "r²SCAN relaxation (12 atoms, 525 k-points, 5 steps): 48 s on 16 vCPUs (Intel Xeon).", "r²SCAN single point with band energies (12 atoms, 225 k-points, bands at 333 k-points): 14 s on 16 vCPUs (AMD EPYC).", "r²SCAN single point with density of states (12 atoms, 108 k-points, 864-point k-mesh for the density of states): 13 s on 16 vCPUs (Intel Xeon).", "r²SCAN+SOC single point with density of states (12 atoms, 108 k-points, 864-point k-mesh for the density of states): 56 s on 16 vCPUs (AMD EPYC).", "Together these used 45 vCPU-minutes and 4 s of an H100."]}}